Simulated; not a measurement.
{"formula": "TiPd6Te", "space_group": "P4/mmm", "property": "plasma frequency and Fermi velocity", "method": {"name": "r²SCAN", "program": "The DFT code and BoltzTraP2 26.3.1", "known_error": "In our tests on 28 metals, its plasma frequencies missed the measured ones by 13% in the median and were mostly too high, most of all in the magnets Fe and FeSn, at 1.7 and 2.6 times the measured."}, "notes": ["BoltzTraP2 interpolated the bands from 400 irreducible k-points. The sums over the Fermi surface are at 300 K, without spin–orbit coupling. The plasma frequency is Drude's, unscreened. All electrons are taken to have one mean free path λ, which isn't calculated. Correlations that make electrons heavier are left out."], "structure": {"cell": {"a": 3.965, "c": 8.046}, "sites": [["Ti", "1a", 0, 0, 0], ["Pd", "1c", 0.5, 0.5, 0], ["Pd", "1d", 0.5, 0.5, 0.5], ["Pd", "4i", 0, 0.5, 0.2316], ["Te", "1b", 0, 0, 0.5]], "relaxed_in": "r²SCAN", "starting_structure": "a calculated one from the Alexandria database"}, "values": {"plasma_frequency_eV": 3.56, "rms_fermi_velocity_1e5_m_per_s": 3.61, "resistivity_times_mean_free_path_1e-16_ohm_m2": 15.7, "lowest_plasma_frequency_eV": 3.29, "highest_plasma_frequency_eV": 3.68, "resistivity_times_mean_free_path_along_best_axis_1e-16_ohm_m2": 14.6, "resistivity_times_mean_free_path_along_worst_axis_1e-16_ohm_m2": 18.5}, "ground_state": {"method": "r²SCAN", "program": "dft", "energy_above_hull_meV_per_atom": 60, "magnetic_order": "none"}, "notes_on_the_results": {"notes": ["The plasma frequency is 3.68 eV in the ab plane and 3.29 along c, with a root mean square of 3.56. On their own k-mesh, these sums have 0.59 states per eV and atom at the Fermi level.", "The resistivity times λ is 14.6 × 10⁻¹⁶ Ω m² in the ab plane and 18.5 along c, with a harmonic mean of 15.7."]}, "run_times": {"this_property": ["r²SCAN single point with band energies, 2 runs (8 atoms, 384 k-points): 11 s (bands at 72 k-points) and 15 s (bands at 164 k-points) on 4 vCPUs (AMD EPYC).", "r²SCAN single point with band energies, 3 runs (8 atoms, 384 k-points): from 11 s to 13 s (both of those: bands at 320 k-points) on 16 vCPUs (AMD EPYC), summing to 35 s.", "BoltzTraP2, band interpolation and Boltzmann transport, 3 runs (8 atoms, 6 bands): from 3 s (72 irreducible k-points) to 5 s (400 irreducible k-points) on 4 vCPUs (AMD EPYC), summing to 11 s.", "Together these used 12 vCPU-minutes."]}}